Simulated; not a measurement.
{"formula": "Sc3Ni2RuGa3", "space_group": "P-62m", "property": "plasma frequency and Fermi velocity", "method": {"name": "r²SCAN", "program": "The DFT code and BoltzTraP2 26.3.1", "known_error": "In our tests on 28 metals, its plasma frequencies missed the measured ones by 13% in the median and were mostly too high, most of all in the magnets Fe and FeSn, at 1.7 and 2.6 times the measured."}, "notes": ["BoltzTraP2 interpolated the bands from 315 irreducible k-points. The sums over the Fermi surface are at 300 K, without spin–orbit coupling. The plasma frequency is Drude's, unscreened. All electrons are taken to have one mean free path λ, which isn't calculated. Correlations that make electrons heavier are left out."], "values": {"plasma_frequency_eV": 3.32, "rms_fermi_velocity_1e5_m_per_s": 3.44, "resistivity_times_mean_free_path_1e-16_ohm_m2": 16.8, "lowest_plasma_frequency_eV": 2.54, "highest_plasma_frequency_eV": 3.64, "resistivity_times_mean_free_path_along_best_axis_1e-16_ohm_m2": 14.7, "resistivity_times_mean_free_path_along_worst_axis_1e-16_ohm_m2": 23.2}, "structure": {"cell": {"a": 7.108, "c": 3.236}, "sites": [["Sc", "3f", 0.3903, 0, 0], ["Ni", "2d", "1/3", "2/3", 0.5], ["Ru", "1a", 0, 0, 0], ["Ga", "3g", 0.715, 0, 0.5]], "relaxed_in": "r²SCAN", "starting_structure": "a calculated one from the Open Quantum Materials Database"}, "ground_state": {"method": "r²SCAN", "program": "dft", "energy_above_hull_meV_per_atom": 27, "magnetic_order": "none"}, "notes_on_the_results": {"notes": ["The plasma frequency is 3.64 eV in the ab plane and 2.54 along c, with a root mean square of 3.32. On their own k-mesh, these sums have 0.56 states per eV and atom at the Fermi level.", "The resistivity times λ is 14.7 × 10⁻¹⁶ Ω m² in the ab plane and 23.2 along c, with a harmonic mean of 16.8."]}, "run_times": {"this_property": ["r²SCAN single point with band energies (9 atoms, 432 k-points, bands at 64 k-points): 23 s on 4 vCPUs (AMD EPYC).", "r²SCAN single point with band energies, 4 runs (9 atoms, 432 k-points): from 11 s (bands at 154 k-points) to 23 s (bands at 320 k-points) on 16 vCPUs (AMD EPYC), summing to 70 s.", "BoltzTraP2, band interpolation and Boltzmann transport, 3 runs (9 atoms, 6 bands): from 4 s (64 irreducible k-points) to 6 s (315 irreducible k-points) on 4 vCPUs (AMD EPYC), summing to 15 s.", "Together these used 21 vCPU-minutes."]}}